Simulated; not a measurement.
{"formula": "Tl2SeS4", "space_group": "C2/m", "property": "orbital make-up of the electronic states", "method": {"name": "r²SCAN+rVV10, with Löwdin's projections of the states", "program": "our DFT code", "known_error": "In our tests on 61 crystals, our DFT code and VASP agreed within 0.05 eV on a centre and 1 point on a share nine times in ten, but another choice of orbitals often changes a share by 10 to 60% of itself, and typically moves a centre by 0.1 eV, or by 0.3 for an early metal's d and 0.7 for a metal's p."}, "notes": ["Our DFT code projects the states on free atoms' orbitals, made orthogonal by Löwdin's method, and our own script averages over energy, so counts and shares are approximate.", "A shell's centre is the mean energy of the middle 80% of its filled states, over all its element's atoms, and its marks are the means around their 10% and 90% points. Its count includes its share of the bonds, so a formally empty shell has one too.", "Energies are from the valence-band top, and states are counted down to −17 eV. A shell may have gaps between its marks, so its centre is a mean and needn't be a level. Weight in a distant band can pull a mark far out, and the centre too.", "The shares of the highest filled and the lowest empty state are means over any states that are degenerate with them. Those within 0.3 eV can differ, since a flatter band nearby can outweigh that state.", "The rest of the states lies in shells that aren't named, such as most elements' outer s, or in no orbital, as between the atoms.", "These states are calculated without spin–orbit coupling, which would split Se 4p and Tl 6p.", "The remaining notes are on the crystal's structure and ground state.", "Without spin–orbit coupling, a narrow gap in r²SCAN+rVV10 of a compound of Sb, Te, Hg or Tl can be too wide as well as too narrow.", "With spin–orbit coupling a gap in r²SCAN+rVV10 is usually too narrow, so it needn't be nearer the real one than the gap without."], "structure": {"cell": {"a": 10.285, "b": 8.061, "c": 4.65, "beta": 115.65}, "sites": [["Tl", "4i", 0.3197, 0, 0.6606], ["Se", "2a", 0, 0, 0], ["S", "8j", 0.0815, 0.2246, 0.7282]], "relaxed_in": "r²SCAN+rVV10", "starting_structure": "a calculated one, made by putting other elements into a structure from the Materials Project or the Crystallography Open Database and relaxing it with the learned potential PET-OMat"}, "values": {"filled_shells": {"Tl 6s": {"electrons_per_atom": 1.9, "centre_eV": -4.76, "lower_mark_eV": -6.7, "upper_mark_eV": -1.6}, "Tl 6p": {"electrons_per_atom": 1.0, "centre_eV": null, "lower_mark_eV": null, "upper_mark_eV": -1.0}, "Se 4p": {"electrons_per_atom": 3.8, "centre_eV": -3.79, "lower_mark_eV": -8.2, "upper_mark_eV": -1.5}, "S 3p": {"electrons_per_atom": 4.3, "centre_eV": -3.64, "lower_mark_eV": -8.1, "upper_mark_eV": -0.8}}, "shares_within_0.3_eV_of_the_valence_band_top_percent": {"S 3p": 76, "Tl 6s": 11, "Tl 6p": 5, "Se 4p": 2, "the rest": 6}, "shares_within_0.3_eV_of_the_conduction_band_bottom_percent": {"Tl 6p": 38, "S 3p": 24, "Se 4p": 19, "Tl 6s": 1, "the rest": 18}, "shares_of_the_highest_filled_state_percent": {"S 3p": 76, "Tl 6s": 14, "Tl 6p": 3, "Se 4p": 1, "the rest": 6}, "shares_of_the_lowest_empty_state_percent": {"Tl 6p": 43, "S 3p": 21, "Se 4p": 17, "the rest": 19}}, "ground_state": {"method": "r²SCAN+rVV10", "program": "our DFT code", "energy_above_hull_meV_per_atom": 31, "magnetic_order": "none"}, "notes_on_the_results": {"notes": ["Part of Tl 6p lies far down, among the s bands, which pull its lower mark down to −15.3 eV, and can pull its centre too, which comes out at −5.19 eV, so neither is given as a value."]}, "run_times": {"this_property": ["Our DFT code, r²SCAN+rVV10 single point with density of states (7 atoms, 175 k-points, 1,053-point k-mesh for the density of states): 19 s on 16 vCPUs (Intel Xeon)."]}}